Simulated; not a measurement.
{"formula": "CaSn2O3", "space_group": "Pnma", "property": "lattice thermal conductivity", "of": {"temperature_K": 300}, "method": {"name": "the phonons' Boltzmann equation with three-phonon, four-phonon and isotope scattering, and wave-like tunnelling between branches, on forces from r²SCAN+rVV10", "program": "The DFT code, phono3py 4.13 and FourPhonon 1.3, with our own scripts for the force constants", "known_error": "In our test of r²SCAN+rVV10 near 300 K on 14 crystals of layers or chains, and none of molecules, it was typically a factor of 1.4 from the measured value, and mostly too high."}, "notes": ["The crystal is taken as perfectly ordered, and any mixing of its elements on one kind of site, as in a solid solution, would usually lower the conductivity, and greatly if their masses differ widely.", "The conductivity is a mean over directions, for the perfect lattice as it is at 0 K, whether or not that survives to this temperature.", "The force constants were fitted to the forces in 58 randomly displaced supercells, with Born charges found by perturbation theory with r²SCAN.", "Across weak bonds the value is the least sure: in three layered crystals, other random supercells moved it by 11 to 24%, and the ratio of the best direction to the worst by up to 37%.", "The strongest bonds set the cubic forces' share, which says little of a loosely held atom.", "The carriers' medians are weighted by the heat that each mode carries, and that of the free path needn't be the product of the other two. These medians follow whichever modes still carry the heat, so more scattering can raise them.", "The carriers' speed along a direction is only its part that way, and the figures that name no direction are of the mean.", "Branches are counted from the lowest at each wavevector.", "The phonons' mesh has 243 wavevectors, and a listed mode's share of the heat is that of all its equivalent wavevectors together. The modes nearest Γ also stand for the longer waves that the mesh misses, so their shares, and those of the lowest frequencies, depend on the mesh.", "Tunnelling between branches is in the conductivity, and is left out of the shares of the heat and of the medians.", "The grains' walls are taken to scatter every phonon. The values by axis within one grain have the bulk crystal's tunnelling.", "An element's sites are numbered in the order in which the structure lists them.", "Wavevectors q are in the reciprocal axes of the conventional cell.", "The values leave out spin–orbit coupling.", "The remaining notes are on the crystal's structure and ground state.", "The gap in r²SCAN+rVV10 is typically 20 to 30% too narrow, by our tests."], "values": {"conductivity_W_per_m_K": 6.1, "conductivity_by_axis_W_per_m_K": {"a": 10, "b": 2.5, "c": 5.5}, "isotopically_pure_conductivity_W_per_m_K": 6.2, "conductivity_in_100_nm_grains_W_per_m_K": 3.5, "conductivity_by_axis_within_one_100_nm_grain_W_per_m_K": {"a": 6.5, "b": 1.1, "c": 2.9}, "frequency_below_which_heat_is_carried_in_100_nm_grains_cm-1": {"50%": 47, "90%": 238}, "percent_of_heat_by_the_lowest_three_branches_in_100_nm_grains": 38, "lattice_thermal_diffusivity_mm2_per_s": 3.1, "isochoric_heat_capacity_MJ_per_m3_K": 1.95, "heat_carriers": {"median_free_path_nm": 66, "median_speed_km_per_s": 2.0, "median_lifetime_ps": 30, "percent_of_heat_capacity_that_carries_half_the_heat": 1.1}, "heat_carriers_along_the_best_direction": {"median_speed_km_per_s": 1.8, "median_lifetime_ps": 19, "percent_of_heat_capacity_that_carries_half_the_heat": 1.1}, "heat_carriers_along_the_worst_direction": {"median_speed_km_per_s": 1.4, "median_lifetime_ps": 66, "percent_of_heat_capacity_that_carries_half_the_heat": 0.16}, "frequency_below_which_heat_is_carried_cm-1": {"50%": 37, "90%": 131}, "percent_of_heat_by_frequency_cm-1": {"0 to 25": 26, "25 to 50": 45, "50 to 75": 14, "75 to 100": 2, "100 to 125": 3, "125 to 150": 3, "150 to 175": 0, "175 to 200": 1, "200 to 225": 0, "225 to 250": 1, "over 250": 5}, "percent_of_heat_by_branch": {"1": 21, "2": 17, "3": 11, "4": 14, "5": 8, "6": 4, "7 to 72": 25}, "modes_that_carry_the_most_heat": [{"branch": 3, "at": "q = (0, 0, 1/9)", "equivalent_wavevectors": 2, "frequency_cm-1": 23, "speed_km_per_s": 3.4, "lifetime_ps": 160, "percent_of_heat": 4.2}, {"branch": 4, "at": "q = (1/9, 1/3, 0)", "equivalent_wavevectors": 4, "frequency_cm-1": 35, "speed_km_per_s": 4.0, "lifetime_ps": 53, "percent_of_heat": 4.0}, {"branch": 4, "at": "q = (1/9, 0, 0)", "equivalent_wavevectors": 2, "frequency_cm-1": 33, "speed_km_per_s": 4.8, "lifetime_ps": 77, "percent_of_heat": 3.8}, {"branch": 2, "at": "q = (1/9, 0, 1/9)", "equivalent_wavevectors": 4, "frequency_cm-1": 23, "speed_km_per_s": 2.4, "lifetime_ps": 120, "percent_of_heat": 2.8}, {"branch": 1, "at": "q = (1/9, 1/3, 1/9)", "equivalent_wavevectors": 8, "frequency_cm-1": 23, "speed_km_per_s": 1.9, "lifetime_ps": 82, "percent_of_heat": 2.2}, {"branch": 2, "at": "q = (1/9, 1/3, 1/9)", "equivalent_wavevectors": 8, "frequency_cm-1": 26, "speed_km_per_s": 2.0, "lifetime_ps": 66, "percent_of_heat": 2.1}, {"branch": 2, "at": "q = (1/9, 1/3, 0)", "equivalent_wavevectors": 4, "frequency_cm-1": 22, "speed_km_per_s": 2.1, "lifetime_ps": 96, "percent_of_heat": 2.0}, {"branch": 5, "at": "q = (1/9, 0, 1/9)", "equivalent_wavevectors": 4, "frequency_cm-1": 40, "speed_km_per_s": 4.2, "lifetime_ps": 26, "percent_of_heat": 1.9}], "heat_capacity_weighted_anharmonic_linewidth_percent_of_frequency": 2.2, "cubic_forces_at_classical_thermal_displacements_percent_of_harmonic": 20, "four_phonon_percent_of_heat_carrying_phonons_scattering": 7, "tunnelling_percent_of_conductivity": 3}, "structure": {"cell": {"a": 5.722, "b": 13.943, "c": 5.387}, "sites": [["Ca", "4c", 0.2269, 0.25, 0.0368], ["Sn", "8d", 0.2339, 0.6029, 0.0032], ["O", "4c", 0.3175, 0.25, 0.6193], ["O", "8d", 0.0074, 0.6429, 0.7196]], "relaxed_in": "r²SCAN+rVV10", "starting_structure": "a calculated one from the Open Quantum Materials Database"}, "ground_state": {"method": "r²SCAN+rVV10", "program": "dft", "energy_above_hull_meV_per_atom": 114, "magnetic_order": "none"}, "notes_on_the_results": {"notes": ["The conductivity would be 8% higher without four-phonon scattering, and 3% lower in the relaxation-time approximation.", "Our own correction for the longest sound waves, which phono3py's mesh samples poorly, gives 14% of the conductivity.", "Tunnelling isn't calculated again for the mean values without four-phonon scattering, with one isotope of each element and in grains, but is held at 0.19 W/(m K).", "By the fitted force constants, the lowest optical mode at Γ is 23 cm⁻¹, moving the atoms mostly along c, with 72% of its kinetic energy on Sn, 15% on O (10% on O2) and 13% on Ca; and the lowest mode of the waves that double the cell, at q = (0, 1/2, 0), is 14 cm⁻¹, moving the atoms mostly along c, with 73% of its kinetic energy on Sn, 15% on O and 12% on Ca. Under 40 cm⁻¹ the fit can be off by tens of cm⁻¹, and can hide a weak instability.", "A separate calculation of its harmonic spectrum, by frozen waves, found no imaginary mode at its own wavevectors."]}, "run_times": {"this_property": ["Drawing of randomly displaced supercells: 2 s on 4 vCPUs (Intel Xeon).", "r²SCAN+rVV10 single point, 30 runs: from 16 s (96 atoms, 6 k-points) to 1.8 min (120 atoms, 16 k-points) on 16 vCPUs, summing to 24 min.", "r²SCAN+rVV10 single point, 25 runs: from 29 s (72 atoms, 6 k-points) to 3.2 min (120 atoms, 6 k-points) on 4 vCPUs, summing to 35 min.", "r²SCAN+rVV10 single point, 7 runs (120 atoms): from 3 s (3 k-points) to 4 s (2×2×2 k-mesh) on one H100 GPU, summing to 24 s.", "r²SCAN DFPT permittivity and Born charges with their ground state (24 atoms, 40 k-points, further k-points of its own for the field's response): 32 s on 16 vCPUs (AMD EPYC).", "phono3py and FourPhonon, phonon Boltzmann transport with three-phonon scattering and randomly sampled four-phonon processes, after a fit of force constants to given forces (24 atoms, 243 three-phonon q-points): 7.4 min on 16 vCPUs (AMD EPYC).", "Together these used 11 vCPU-hours and 24 s of an H100."]}}